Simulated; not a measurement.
{"fragment": "Rh(chd)", "formula": "RhC6H8", "abbreviations": {"chd": "1,3-cyclohexadiene, C6H8"}, "face": "Rh(111)", "about": "Part of a network of reactions for the thermal atomic layer deposition of Rh on itself. The slab was cut from the crystal at rev-vdW-DF2's lattice (a = 3.811 Å), and is 6.6 Å thick, with its lowest 50% of atoms held. In rev-vdW-DF2's tests of this slab with Cl, CO and an adatom, a finer k-mesh than the energies' moved an energy of adsorption by up to 0.01 eV (0.6%), a wider cell (where the site was the same) by 0.04 eV (2.1%), and more held layers by 0.06 eV (3.0%), where the percentages are of those energies' mean size. The clean slab has no moment in rev-vdW-DF2, but r²SCAN+rVV10 has a magnetic state that is 3 meV an atom lower, which isn't used.", "method": "Plane-wave PAW DFT. rev-vdW-DF2 made the structures and vibrations, from starts that learned potentials proposed, and r²SCAN+rVV10, optB88-vdW and RPBE are single points on those structures. optB88-vdW is close kin to rev-vdW-DF2, so their agreement shows little, and RPBE has no dispersion, so it binds large fragments too weakly. A star marks what is adsorbed. Each fragment is alone in its cell on a clean face, where a film that grows is crowded and rough. Energies are electronic, with no zero-point energy unless they say so. The slab is Rh64, with its lowest 32 atoms held, in a cell of 1.01 nm² by 25 Å, with a dipole correction. Its k-mesh is 2×2 shifted for structures and 3×3 shifted for energies, which are extrapolated from a Gaussian smearing of 0.2 eV. Each energy had a search for lower electronic states. rev-vdW-DF2's also tested for a magnet, and the other methods have spin only where it found one. Free molecules and solids were relaxed in rev-vdW-DF2 too, in cells and meshes of their own, and each method has one cutoff for them and the slab. Atoms count as bonded within 1.22 times the sum of their covalent radii plus 0.1 Å, and hollows of different stacking aren't told apart. Wavenumbers are with the slab held still, so by the reduced mass the stretch of a bond to one of its atoms is too low, by up to about half where that atom is much the lighter.", "search": "The learned potential PET-MAD relaxed 112 starts, which were made by docking it at random sites. It then tried 96 changes to the lowest. Another learned potential relaxed 144 more starts. DFT relaxed 5 of the proposed structures.", "known_errors": ["Against 9 binding energies of H, O and small molecules on Ru, Rh and Ir, derived from measurements, the mean absolute error was 0.33 eV (29% of the mean size) in rev-vdW-DF2, 0.49 (43%) in r²SCAN+rVV10, 0.33 (29%) in optB88-vdW and 0.29 (25%) in RPBE. In rev-vdW-DF2, all of them were too strong. RPBE's error is mostly that of NH₃ and two alkanes, which it binds too weakly or not at all. In rev-vdW-DF2, 7 differences between them of over 0.2 eV (0.61 on average) were 25% off, and 100% had the right sign. So rev-vdW-DF2 missed our pass mark (0.2 eV and 25%, with differences under 50% off and 85% right in sign). Trends between faces are barely tested. No measured case had a halogen, a precursor or a large ligand, or was on Mo or a compound.", "In all 26 whole reactions that were checked against tabulated enthalpies (of metal halides, carbonyls and RuO₄), all four methods put the way from the gaseous precursor to the film too far uphill, by a mean 1.6 to 1.9 eV a molecule (47% to 57% of the mean size). Their spread doesn't show this error, and how it's shared among the steps is unknown.", "A random 75 early fragments were searched again, about three times as hard and from another seed. In rev-vdW-DF2 that found a state over 0.1 eV lower (3% of a mean formation energy) in 6 of them, by at most 0.8 eV. The larger ones among them had had about 50 to 65 starts on PET-MAD, where later ones have 112."], "first_starts_that_became_something_else_on_PET-MAD": {"Rh(cyclo[CCH2CH2CHCHCH])* + H*": 2, "RhH(cyclo[CCH2CH2CHCHCH])*": 1}, "formation_energy_eV": {"reaction": "Rh(solid) + 6 CH4(g) → Rh(chd)* + 8 H2(g)", "rev-vdW-DF2": 5.57, "r²SCAN+rVV10": 6.17, "optB88-vdW": 5.49, "RPBE": 7.08, "range": "1.59 eV, 26% of their mean size (0.68 eV without RPBE)", "signs": "agree"}, "in_rev-vdW-DF2": {"bonded": "Rh to 3 Rh", "bonds_to_the_slab_Å": {"Rh1–Rh(s)": [2.54, 2.54, 2.57]}, "own_bonds_Å": {"Rh1–C2": 2.15, "Rh1–C4": 2.15, "C2–C4": 1.43, "Rh1–C6": 2.17, "C4–C6": 1.42, "C6–C8": 1.51, "C8–C11": 1.55, "Rh1–C14": 2.17, "C2–C14": 1.42, "C11–C14": 1.51}, "bader_charge_e": 0.28, "bader_charges_e": {"Rh1": 0.23, "C2": -0.07, "C4": -0.07, "C6": -0.07, "C8": 0.05, "C11": 0.05, "C14": -0.07}, "work_function_eV": {"clean": 5.43, "with_it": 4.28}, "d_band_centre_of_the_bonded_atoms_when_clean_eV": -1.77, "largest_move_of_a_slab_atom_Å": 0.08, "wavenumbers_cm-1": "28 35 57 69 85 124 125 214 318 341 401 507 536 553 761 796 804 827 870 894 909 963 986 991 1057 1111 1134 1162 1220 1247 1305 1326 1393 1407 1409 1437 1455 2893 2906 2955 2970 3060 3061 3082 3094", "poses_and_their_eV_above_it_on_the_structures_mesh": [["Rh to 3 Rh", 0.0], ["Rh to 3 Rh", 0.02], ["Rh to 3 Rh; C to 1 Rh", 0.15]], "structure_Å": "Rh1 0.00 0.00 1.98; C2 -1.01 0.24 3.87; H3 -2.10 0.28 3.88; C4 -0.33 -1.03 3.84; H5 -0.90 -1.96 3.84; C6 1.06 -0.99 3.59; H7 1.57 -1.93 3.36; C8 1.93 0.12 4.14; H9 2.25 -0.16 5.16; H10 2.85 0.18 3.54; C11 1.21 1.49 4.15; H12 1.19 1.91 5.17; H13 1.75 2.21 3.52; C14 -0.21 1.39 3.64; H15 -0.72 2.33 3.44; Rh(s) 1.37 -0.84 0.01; Rh(s) -0.05 1.61 0.02; Rh(s) -1.44 -0.82 0.02"}, "run_times": ["a search for a fragment's poses with the learned potential PET-MAD (79 atoms): 431 s on 16 vCPUs (AMD EPYC).", "relaxations with a learned potential, and not DFT (79 atoms): 21 s on one shared H100.", "rev-vdW-DF2 relaxation of a slab, 6 runs (64 to 79 atoms): 27 to 453 s each on 16 vCPUs (AMD EPYC, Intel Xeon).", "rev-vdW-DF2 single point on a slab, with a search for lower electronic states, 3 runs (64 to 79 atoms): 18 to 505 s each on 16 vCPUs (AMD EPYC).", "r²SCAN+rVV10 single point on a slab, with a search for lower electronic states, 2 runs (64 to 79 atoms): 101 to 162 s each on 16 vCPUs (AMD EPYC).", "optB88-vdW single point on a slab, with a search for lower electronic states, 2 runs (64 to 79 atoms): 40 to 111 s each on 16 vCPUs (AMD EPYC, Intel Xeon).", "RPBE single point on a slab, with a search for lower electronic states, 2 runs (64 to 79 atoms): 29 to 41 s each on 16 vCPUs (AMD EPYC).", "rev-vdW-DF2 force constants of an adsorbate by finite differences in the DFT code, 3 runs (79 atoms): 533 to 2,329 s each on 16 vCPUs (AMD EPYC, Intel Xeon)."]}